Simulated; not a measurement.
{"property": "capture of carriers at a defect's level", "host": "α-quartz SiO₂", "formula": "SiO2", "space_group": "P3_221", "defect": "B on a site of Si next to S on a site of O", "symbol": "B_Si–S_O", "level": "(0/-1)", "series": ["Capture at the levels of B_Si–S_O in α-quartz SiO₂", "Capture at the (0/-1) level of B_Si in α-quartz SiO₂, alone and with a neighbouring defect", "Capture at the (0/-1) level of S_O in α-quartz SiO₂, alone and with a neighbouring defect"], "method": "Every value is calculated by DFT, and not measured, in our plane-wave PAW DFT code. Each is under its method's name: the screened hybrid HSE06; DD-r²SCAN, which is r²SCAN with a share of 1/ε∞ = 0.417 of unscreened exact exchange; the middle-range hybrid HISS; or plain r²SCAN, whose gap is too narrow. The cell has 144 sites, on r²SCAN's lattice, with one mean-value k-point and smooth cutoffs centred on 510 eV (HSE06 and HISS) and 540 eV (DD-r²SCAN and r²SCAN). Each charge's start came from a search of many sites, shapes and spins in r²SCAN and HSE06, on an earlier build. HSE06 relaxed those starts. To find two states that a downhill path joins, one charge's structure is then given the other charge and relaxed. Each method relaxed both states at those spins, and followed each along the line through the minima, with closed shells kept unpolarised. Lower electronic states were searched for at both minima's structures, and not at the other points. The points take a looser SCF tolerance than the default, which moved a test's energy by under 0.2 meV. Where the carrier leaves its orbital on the defect, the difference of the two curves is extended as a straight line. Levels have Kumagai and Oba's correction (Phys. Rev. B 89, 195205), and count from that method's own band edges. The ions beyond the cell are added, as a second vibration that a point charge displaces, to the relaxation energies, Huang–Rhys factors, light, barriers and cross-sections. Cross-sections follow Alkauskas, Yan and Van de Walle (Phys. Rev. B 90, 075202), on each method's anharmonic curves. All take HSE06's electron–phonon coupling with the bands within 26 meV of the edge, uncorrected for the cell's charge, and a point charge's Sommerfeld factor at HSE06's harmonic mean mass. That analysis is by our own code. There is no spin–orbit coupling, dispersion term, vibrational entropy or narrowing of the gap by vibrations.", "lab_check": {"result": "This kind missed most of the marks that were set before it was compared with measurements. Only its levels passed. The figures are HSE06's, mostly for Si, Ge and GaN, and no gate oxide or silicon nitride was checked.", "levels": "Passed in HSE06 and DD-r²SCAN, and missed in the other two. 55 of 57 were found, and missed by 0.13 eV on average (10% of the gap), and by up to 0.67. DD-r²SCAN's missed by 0.13, HISS's by 0.18 and r²SCAN's by 0.28. Differences within a host missed by 0.14 eV, which is 90% of their mean size, though those over 0.2 eV had the right sign in 93% of pairs. The only three in oxides (Ga₂O₃ and ZnO) were all about 0.4 eV too shallow (34 to 71% of their depth). HSE06's gaps of GaN and AlN are 8% too narrow, and the other hybrids' 5 to 16% too wide. Oxides' gaps may be further off.", "relaxation_energies": "Missed. 20 were too large by 0.17 eV on average (53% of the measured mean), as an offset and not a factor, and the other hybrids' were larger still. In GaN about 0.07 eV of that comes from how the measured ones are defined. Changes within a host were good to 28%, and those over 0.1 eV had the right sign in 96% of pairs. Ten phonon energies were 37% too low, largely as they leave out the ions beyond the cell.", "light": "Missed. All 16 energies were too low, by 0.45 eV on average (17%; DD-r²SCAN's missed by 12% and HISS's by 11%) and by up to 1.3 in ZnO, though changes over 0.2 eV within a host all had the right sign. Ten widths in GaN were within 11% on average, but their order was unreliable.", "cross_sections": "Missed badly. 30 of 44 got a value. The 16 that release under three times their relaxation energy were off by a median factor of 10, and by up to 10⁵. The other 14 were off by a median factor of about 6,000, and by up to 10¹⁰ or more, nearly all too low, as were all 7 at attractive centres.", "barriers": "Missed. The cross-sections' own had a value for only 11, which missed by 0.02 eV on average, or as much as their size. Of the 16 classical barriers on the curves, 8 were under 0.1 eV, and the rest were 0.12 to 2.3 eV. So a high barrier or a small cross-section here doesn't show that the real capture is slow."}, "known_error": "A random sample, of 69 levels of 25 defects, was repeated in HSE06 in a cell about twice as large, at one k-point. In gaps over 2 eV the levels moved by 0.3% of the gap on average, the relaxation energies by 1.5% of their mean and the barriers by 5% of theirs. In narrower gaps those were 1.3%, 7% and 27%, the last mostly in a few cases. Cross-sections typically moved under twofold, but at worst by over 10⁵ (in Ge). By the later, fuller set of those repeats, about one in nine distances between the minima, and one in seven Huang–Rhys factors, moved by 10% or more. Searching 26 crossings in all coordinates changed their barriers by about 20% of their mean, and lowered 5 by over 0.1 eV. In a small cell, VASP's HSE06 repeated 172 sums of the two relaxation energies to 0.3% of their mean in the wider gaps, and to 0.5% in the narrower. In one more it ended in another electronic state, and was 55% higher. A barrier that rests on an extended curve is rough. Searching 61 defects again, with three times the random moves, found a lower state at 7 of their 183 stable charges (4%).", "definitions": "Q is the mass-weighted distance along the straight line from the higher charge's minimum (x = 0) to the lower's (x = 1). A charge's relaxation energy is its energy at the other's structure above its own minimum. Its phonon energy is from the cell's curvature along Q about that minimum, and its Huang–Rhys factor counts the phonons in its relaxation. A barrier on the curves is the least classical energy at which the two states meet, with the carrier at its band's edge. Tunnelling or a crossing off the line can make a real activation energy far lower, and a repulsive centre's field adds to it. Marcus's is (released − λ)²/4λ, for the mean relaxation energy λ, where the two are within twofold. A capture is inverted if it releases more than the final charge's relaxation energy. Light's energies are vertical ones, between the level and that band's edge. They're given where they lie in the gap and both charges keep the carrier on the defect, and don't show that it glows. A width is at half height, for a Gaussian. It takes one vibration along the line for all those in the cell, and so is narrower than they would give wherever soft and stiff ones both take part. A cross-section is for direct capture by many phonons alone, into one final structure, and is the coefficient over √(3kT/m), with the density-of-states mass. It leaves out capture through excited or hydrogen-like states, other vibrations, Auger capture and light, so a real one can be far larger. The carrier is taken to be in its band, though many oxides trap holes by themselves. A host's atom between the sites, with an empty site beside it, has sometimes just swung aside by about 1 Å, with its bonds whole. A small v is a vacancy.", "notes_with_values_in_HSE06_unless_they_name_another_method": ["Some of these results are doubtful; see the notes after them."], "band_gap_eV": {"HSE06": 7.82, "DD-r²SCAN": 10.58, "HISS": 8.97, "r²SCAN": 6.61}, "level_above_valence_band_eV": {"HSE06": 3.52, "DD-r²SCAN": 5.38, "HISS": 4.3, "r²SCAN": 2.67}, "distance_between_the_minima_u½Å": {"HSE06": 2.91, "DD-r²SCAN": 3.25, "HISS": 3.17, "r²SCAN": 2.88}, "longest_move_of_an_atom_Å": {"HSE06": 0.37, "DD-r²SCAN": 0.42, "HISS": 0.41, "r²SCAN": 0.36}, "part_of_each_relaxation_energy_from_ions_beyond_the_cell_eV": 0.33, "states": [{"charge": 0, "net_spin_μB": 1, "structure_in_HSE06": "One S lies 0.57 Å from a 2-fold site of O, with 1 Si at 2.09 Å and 1 B at 2.52 Å. One B lies 0.72 Å from a 4-fold site of Si, with 3 O at 1.37 Å. Those two atoms are 2.52 Å apart.", "relaxation_energy_eV": {"HSE06": 1.15, "DD-r²SCAN": 1.31, "HISS": 1.27, "r²SCAN": 1.07}, "phonon_energy_meV": {"HSE06": 29, "DD-r²SCAN": 30, "HISS": 30, "r²SCAN": 28}, "Huang_Rhys_factor": {"HSE06": 31.0, "DD-r²SCAN": 35.0, "HISS": 35.0, "r²SCAN": 29.0}}, {"charge": -1, "net_spin_μB": 0, "structure_in_HSE06": "One S lies 0.50 Å from a 2-fold site of O, with 1 B at 2.01 Å, 1 Si at 2.04 Å and 1 O at 2.63 Å. One B lies 0.35 Å from a 4-fold site of Si, with 3 O at 1.44 Å and 1 S at 2.01 Å. Those two atoms are 2.01 Å apart.", "relaxation_energy_eV": {"HSE06": 1.36, "DD-r²SCAN": 1.38, "HISS": 1.42, "r²SCAN": 1.3}, "phonon_energy_meV": {"HSE06": 42, "DD-r²SCAN": 40, "HISS": 42, "r²SCAN": 40}, "Huang_Rhys_factor": {"HSE06": 27.0, "DD-r²SCAN": 29.0, "HISS": 29.0, "r²SCAN": 27.0}}], "electron_capture": {"reaction": "B_Si–S_O(0) + e⁻ → B_Si–S_O(-1)", "centre": "neutral", "energy_released_eV": {"HSE06": 4.31, "DD-r²SCAN": 5.2, "HISS": 4.67, "r²SCAN": 3.93}, "barrier_on_the_curves_eV": {"HSE06": "over 2.5", "DD-r²SCAN": "over 2.5", "HISS": "over 2.5"}, "Marcus's_barrier_eV": {"HSE06": 1.86, "DD-r²SCAN": "over 2.5", "HISS": 2.05, "r²SCAN": 1.6}, "emitted_light_eV": {"HSE06": 2.95, "DD-r²SCAN": 3.81, "HISS": 3.25, "r²SCAN": 2.63}, "its_width_at_0_K_eV": {"HSE06": 0.6, "DD-r²SCAN": 0.58, "HISS": 0.59, "r²SCAN": 0.6}, "absorbed_light_that_frees_the_carrier_eV": {"HSE06": 5.45, "DD-r²SCAN": 6.51, "HISS": 5.94, "r²SCAN": 5.0}, "doubts_on_the_cross_section": "In HSE06 the capture releases over three times its relaxation energy, where one vibration gives far too little, and other routes usually take over.", "direct_multiphonon_cross_section_at_300_K_cm²": {"HSE06": "under 1e-24", "DD-r²SCAN": "under 1e-24", "HISS": "under 1e-24", "r²SCAN": "under 1e-24"}, "in_HSE06": {"coupling_eV_per_u½Å": 0.029, "coupling_taken_at": "B_Si–S_O(-1)", "Sommerfeld_factor_at_300_K": 1.0}}, "hole_capture": {"reaction": "B_Si–S_O(-1) + h⁺ → B_Si–S_O(0)", "centre": "attractive", "energy_released_eV": {"HSE06": 3.52, "DD-r²SCAN": 5.38, "HISS": 4.3, "r²SCAN": 2.67}, "barrier_on_the_curves_eV": {"DD-r²SCAN": "over 2.5", "HISS": "over 2.5"}, "Marcus's_barrier_eV": {"HSE06": 1.02, "DD-r²SCAN": "over 2.5", "HISS": 1.63, "r²SCAN": 0.47}, "emitted_light_eV": {"HSE06": 2.37, "DD-r²SCAN": 4.07, "HISS": 3.03, "r²SCAN": 1.61}, "its_width_at_0_K_eV": {"HSE06": 0.58, "DD-r²SCAN": 0.6, "HISS": 0.59, "r²SCAN": 0.56}, "absorbed_light_that_frees_the_carrier_eV": {"HSE06": 4.88, "DD-r²SCAN": 6.77, "HISS": 5.72, "r²SCAN": 3.97}, "doubts_on_the_cross_section": "In HSE06 the capture releases over three times its relaxation energy, where one vibration gives far too little, and other routes usually take over. An attractive centre often captures much faster through its hydrogen-like states.", "direct_multiphonon_cross_section_at_300_K_cm²": {"HSE06": 1.3e-23, "DD-r²SCAN": "under 1e-24", "HISS": "under 1e-24", "r²SCAN": 3.3e-19}, "in_HSE06": {"coupling_eV_per_u½Å": 0.0066, "coupling_taken_at": "B_Si–S_O(0)", "Sommerfeld_factor_at_300_K": 63.0, "coefficient_at_300_K_cm³_per_s": 7.2e-17, "cross_section_cm²": {"150 K": 1.1e-23, "450 K": 2.9e-23}, "its_activation_energy_near_300_K_eV": 0.03}}, "agreement_between_methods": {"the_level_lies": {"in the gap's lower half": "HSE06, HISS and r²SCAN", "in the gap's upper half": "DD-r²SCAN"}, "the_lower_barrier_on_the_curves_is": {"the hole's": "HSE06 and r²SCAN", "neither, within 0.05 eV or both too high": "DD-r²SCAN and HISS"}, "the_electron's_capture_is": {"inverted": "HSE06, DD-r²SCAN, HISS and r²SCAN"}, "the_hole's_capture_is": {"inverted": "HSE06, DD-r²SCAN, HISS and r²SCAN"}, "range_of_λ_among_the_hybrids_as_percent_of_its_mean": 7}, "atoms_in_HSE06": {"orbital_that_takes_the_carrier": "By Löwdin's projections at x = 0.5 and one k-point, which can make like atoms differ, it has 84% on S1 (mostly p), and 0% on the half of the atoms that is furthest from the defect.", "bonds_and_near_distances_that_change_most_Å_from_0_to_-1": ["S1–B1 2.525 → 2.006", "O1–B1 1.369 → 1.438", "O3–B1 1.374 → 1.437", "O2–B1 1.374 → 1.435", "Si1–S1 2.092 → 2.037", "Si2–O2 1.615 → 1.588"], "columns": "atom | place at x = 0, in Å from the defect's middle | move to x = 1, in Å | moments at x = 0 and 1, in μB | Bader charges likewise", "nearest_atoms": ["S1 | 1.08 -0.51 -0.40 | -0.05 0.14 0.18 | 0.81 0.00 | -0.69 -1.35", "B1 | -1.08 0.51 0.40 | 0.32 -0.12 -0.14 | 0.01 0.00 | 2.44 2.34", "O1 | -0.48 1.35 1.29 | -0.11 0.05 -0.03 | 0.02 0.00 | -1.66 -1.66", "O2 | -1.57 1.00 -0.79 | 0.13 -0.09 -0.11 | 0.00 0.00 | -1.66 -1.66", "O3 | -1.46 -0.75 0.80 | 0.08 -0.06 -0.05 | 0.00 0.00 | -1.67 -1.66", "Si1 | 2.21 0.56 -1.80 | -0.12 -0.01 0.10 | 0.05 0.00 | 3.23 3.21", "Si2 | -2.90 0.61 -1.61 | 0.08 -0.02 0.01 | 0.00 0.00 | 3.35 3.34"]}, "curves_in_HSE06": {"columns": "x | Q in u½Å | the cell's energy in eV above its own minimum, of B_Si–S_O(0) | of B_Si–S_O(-1). Brackets mark a point that the curve leaves out, as one charge's electrons are changing their state there or before it, and a dash one that wasn't obtained.", "points": ["-1.49 | -4.33 | 2.597 | 5.461", "-0.78 | -2.28 | 0.634 | 2.782", "-0.42 | -1.23 | 0.168 | 1.848", "0.00 | 0.00 | 0.000 | 1.028", "0.25 | 0.73 | 0.050 | 0.644", "0.50 | 1.45 | 0.194 | 0.325", "0.75 | 2.18 | 0.439 | 0.094", "1.00 | 2.91 | 0.815 | 0.000", "1.32 | 3.83 | 1.583 | 0.215", "1.51 | 4.41 | 2.307 | 0.641", "1.72 | 5.01 | 3.382 | 1.447", "1.92 | 5.58 | (4.789) | 2.654"]}, "host_crystal": {"primitive_cell_Å": ["4.9192 0.0000 0.0000", "-2.4596 4.2602 0.0000", "0.0000 0.0000 5.4160"], "supercell_matrix": [[-2, 1, 0], [-2, -3, 0], [2, 1, 2]], "nearest_image_Å": 13, "means_over_directions_in_r²SCAN": {"optical_permittivity": 2.4, "static_permittivity": 4.5, "mean_longitudinal_optical_phonon_meV": 124}, "masses_of_one_band_and_valley_in_HSE06": {"electron": {"density_of_states": 0.49, "harmonic_mean": 0.49}, "hole": {"density_of_states": 4.2, "harmonic_mean": 3.0}}}, "notes_on_the_results": {"notes_with_values_in_HSE06_unless_they_name_another_method": ["A level that involves a strongly relaxed state can depend on the cell. "]}, "run_times": ["HSE06 relaxation and search for lower electronic states in our DFT code, 3 runs (144 atoms): 16 to 27 s each on one H100.", "HSE06 in our DFT code: both charges' relaxations, the points of both curves, and the searches for lower electronic states (144 atoms): 152 s on one H100.", "HSE06 relaxation of the perfect supercell, and band edges in the primitive cell, in our DFT code (144 atoms): 15 s on one H200.", "HSE06 electron–phonon couplings with the band edges in our DFT code (144 atoms): 121 s on one H100.", "DD-r²SCAN in our DFT code: both charges' relaxations, the points of both curves, and the searches for lower electronic states (144 atoms): 223 s on one H100.", "DD-r²SCAN relaxation of the perfect supercell, and band edges in the primitive cell, in our DFT code (144 atoms): 14 s on one H200.", "HISS in our DFT code: both charges' relaxations, the points of both curves, and the searches for lower electronic states (144 atoms): 220 s on one H100.", "HISS relaxation of the perfect supercell, and band edges in the primitive cell, in our DFT code (144 atoms): 24 s on one H200.", "r²SCAN in our DFT code: both charges' relaxations, the points of both curves, and the searches for lower electronic states (144 atoms): 526 s on 32 vCPUs (Intel Xeon 6975P-C).", "r²SCAN relaxation of the perfect supercell, and band edges in the primitive cell, in our DFT code (144 atoms): 10 s on 32 vCPUs (AMD EPYC)."]}